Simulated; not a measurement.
{"formula": "LaTi2Co2", "space_group": "I4/mmm", "property": "Bader charges", "method": {"name": "r²SCAN, with Bader's analysis of the density", "program": "our DFT code", "known_error": "In our tests on over 100 crystals, our DFT code's and VASP's mean charges of an element differed by 0.01 e in the median, and by about 0.3 e at most, in perchlorates, where our DFT code's match a calculation with all the electrons."}, "notes": ["A Bader charge is not an oxidation state: in a salt it's usually smaller, and in an alloy it also counts how the atoms share the space.", "Our own script averages the atoms' charges, and gives any maximum of the density on a bond between two like atoms of a non-metal or metalloid to those atoms.", "Electrons between the atoms, as in an electride, count as an atom's unless the density has a maximum there.", "The remaining notes are on the crystal's structure and ground state.", "r²SCAN puts the magnetic metals Cr, Fe and Co too low in energy beside many of their compounds, so one that has been made can seem unstable, most of all where that element is among its competing phases."], "values": {"mean_charges_e": {"La": 1.19, "Ti": 1.04, "Co": -1.63}, "mean_basin_volumes_Å3": {"La": 22.0, "Ti": 12.0, "Co": 21.0}}, "structure": {"cell": {"a": 4.191, "c": 10.03}, "sites": [["La", "2a", 0, 0, 0], ["Ti", "4d", 0, 0.5, 0.25], ["Co", "4e", 0, 0, 0.379]], "relaxed_in": "r²SCAN", "starting_structure": "a calculated one from the Alexandria database"}, "ground_state": {"method": "r²SCAN", "program": "our DFT code", "energy_above_hull_meV_per_atom": 238, "magnetic_order": "none"}, "run_times": {"this_property": ["Our DFT code, r²SCAN single point with Bader charges (5 atoms, 972 k-points): 10 s on 4 vCPUs (AMD EPYC)."]}}